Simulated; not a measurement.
{"property": "core-level binding energies and their shifts (XPS)", "surface": "bare Ta(110)", "species": "C2H4 (ethylene), after a reaction on the surface. It is split into C2H2 (bonded to the surface's Ta) and 2 × H (bonded to the surface's Ta). Within the adsorbate 2 C–H bonds opened.", "structure_from": "r²SCAN+rVV10 in our DFT code relaxed it, after a search with a learned potential. That search was for the whole adsorbate and met this product on the way, so other products may lie lower, and the barrier to it wasn't calculated. In that functional it lies at -4.65 eV from the clean slab and the free adsorbate.", "series": ["Core levels of the products of the adsorption of C2H4 on the close-packed faces of bare metals, changing the metal"], "slab": "The slab was cut from the bulk crystal, with 4 atomic layers. The lowest 2 are held at the bulk's places. Here its cell has 64 Ta, 2 C and 4 H in all, on 1.23 nm², which makes 0.81 of the added species per nm².", "definition": "A binding energy is the energy that takes one electron out of that atom's core shell, with the other electrons relaxed and the nuclei held, as in the main line of an X-ray photoelectron spectrum (XPS). It counts from the Fermi level. For a shift from a gas, the clean face's work function is added. A shift is this line less the other, so that a positive one is a higher binding energy. Its initial-state part is the change in the depth of the shell's Kohn–Sham level without a hole, and its final-state part is the rest, which is negative where the hole is better screened. Satellites, multiplets and vibrations are left out.", "method": "Plane-wave PAW DFT in VASP 6.6.1, in r²SCAN, RPBE and PBEsol, all on that one structure, with a cutoff of 450 eV, real-space projectors, Gaussian smearing of 0.15 eV, a shifted 3×3 mesh, and the Coulomb kernel cut off across the vacuum. The PAW files are Ta_pv, C and H. Each energy is the difference of two self-consistent total energies, with and without the hole (ΔSCF). The hole is spherical and has no spin, and the rest of the core is frozen. The runs have no spin. The electron goes to the Fermi level. Our own classical correction, for a charge and its mirror image with the calculated dipole, takes out the repulsion of the hole's periodic images. Charges are Bader's, from critic2, and count the hole's own. They're only a rough guide to a shift, since a hole makes its atom's basin swell, and the border between two atoms of one element moves easily. So a species' gain of Bader electrons overstates what the hole draws from the slab, most of all where its atom is bonded to the surface. A bond here is a distance within about 0.4 Å of the sum of two covalent radii.", "scale": "The calculation gives only differences, so each functional is made to match one measured line of each element, which no shift depends on: C 1s at 290.84 eV in CH4 gas (as given by Wang and Chong, 2025); Ta 4f7/2 at 21.6 eV from the Fermi level in tantalum (as given by the X-Ray Data Booklet).", "known_errors": "Our lab check was on faces of metals, clean and with atoms or small molecules. r²SCAN missed 19 measured shifts of the substrate's own top atoms by 0.07 eV on average, or 20% of their mean size (RPBE by 0.06 eV and PBEsol by 0.06 eV), and by 0.1 at most, and had the right sign in 15 of the 15 of 0.2 eV or more. It missed 34 binding energies by 0.20 eV on average, or 0.05% (RPBE by 0.26 eV and PBEsol by 0.27 eV), and by 0.7 at most. In a change of those from one species or surface to another it missed by 0.29 eV, or 23% of the changes' mean size. That met our own marks. On the molecules by which we chose the PAW files, r²SCAN's shifts differed on average from those of all-electron PySCF, whose whole core relaxes, by 0.05 eV for C (1%; 10 molecules; 0.03 eV in the final-state part alone) and 0.19 eV for Ta (6%; 3 molecules; 0.07 eV in the final-state part alone). In tests on Al, Cu or Ru, a line moved by 0.02 eV on average and 0.07 at most with the holes twice as far apart, at the same coverage (6 holes, in PBEsol); by 0.01 eV on average and 0.02 at most with a finer k-mesh (6 holes, in PBEsol); by 0.04 eV on average and 0.14 at most with a cutoff of 600 eV and exact projectors (6 holes, in r²SCAN). At the top of a tall species the holes' distance moved one by 0.11 eV. No thicker slab of a metal was tested. No shift of a surface species from a free molecule was checked against measurements, and such a one also has the error of the face's vacuum level. The lines are for this coverage, and include the field of the species in the other cells. In three PBEsol tests outside metals, a quarter of the coverage moved a line by 0.14 to 0.37 eV, or 14 to 27% of the species' change to the vacuum level. A line also depends on its structure: bonds 0.02 Å shorter moved one molecule's Hf 4f by 0.22 eV.", "substrate": {"about": "Its own lines are of a hole in a supercell of 64 atoms of the bulk crystal, at the slab's calculated lattice. The scales' crystals have lattices of their own, so even a pure metal's line can differ a little from the one that sets its scale.", "binding_energy_eV": {"Ta 4f7/2": {"r²SCAN": 21.57, "RPBE": 21.57, "PBEsol": 21.57}}, "clean_face's_work_function_eV": {"r²SCAN": 4.89, "RPBE": 4.66, "PBEsol": 4.88}, "work_function_with_the_species_in_r²SCAN_eV": 4.55}, "lines": [{"line": "C 1s", "atom": "C1", "which_is": "C in C2H2, bonded to H and C, and to 3 Ta of the surface", "atoms_like_it_with_itself": 2, "bond_lengths_ang": {"H": [1.1], "C": [1.41], "surface Ta": [2.21, 2.27, 2.37]}, "height_over_the_clean_face's_outermost_heavy_atom_ang": 1.5, "binding_energy_eV": {"r²SCAN": 283.41, "RPBE": 283.49, "PBEsol": 283.65}, "shifts": [{"from": "free C2H4's C bonded to 2 H and C", "eV": {"r²SCAN": -2.53, "RPBE": -2.65, "PBEsol": -2.4}, "initial-state_part_in_r²SCAN_eV": 1.34, "final-state_part_in_r²SCAN_eV": -3.87}], "in_r²SCAN": {"bader_charge_without_and_with_the_hole_e": [-0.82, -1.44], "species'_gain_of_bader_electrons_with_the_hole": 0.84, "correction_for_the_hole's_images_already_included_eV": 0.0}}, {"line": "Ta 4f7/2", "atom": "Ta2", "which_is": "surface Ta bonded to 2 H and 10 Ta, and to 2 C of the species", "atoms_like_it_with_itself": 1, "bond_lengths_ang": {"H": [1.99, 1.99], "Ta": "2.86 to 3.37", "species C": [2.36, 2.37]}, "height_over_the_clean_face's_outermost_heavy_atom_ang": 0.2, "binding_energy_eV": {"r²SCAN": 22.39, "RPBE": 22.34, "PBEsol": 22.32}, "shifts": [{"from": "the substrate's own line", "eV": {"r²SCAN": 0.82, "RPBE": 0.78, "PBEsol": 0.75}, "initial-state_part_in_r²SCAN_eV": 0.79, "final-state_part_in_r²SCAN_eV": 0.03}], "in_r²SCAN": {"bader_charge_without_and_with_the_hole_e": [0.72, 0.01], "correction_for_the_hole's_images_already_included_eV": 0.0}}, {"line": "Ta 4f7/2", "atom": "Ta3", "which_is": "surface Ta bonded to H and 10 Ta", "atoms_like_it_with_itself": 2, "bond_lengths_ang": {"H": [1.92], "Ta": "2.76 to 3.28"}, "height_over_the_clean_face's_outermost_heavy_atom_ang": 0.0, "binding_energy_eV": {"r²SCAN": 21.93, "RPBE": 21.9, "PBEsol": 21.89}, "shifts": [{"from": "the substrate's own line", "eV": {"r²SCAN": 0.36, "RPBE": 0.33, "PBEsol": 0.33}, "initial-state_part_in_r²SCAN_eV": 0.45, "final-state_part_in_r²SCAN_eV": -0.09}], "in_r²SCAN": {"bader_charge_without_and_with_the_hole_e": [0.1, -0.61], "correction_for_the_hole's_images_already_included_eV": 0.0}}, {"line": "Ta 4f7/2", "atom": "Ta4", "which_is": "surface Ta bonded to 10 Ta, and to 2 C of the species", "atoms_like_it_with_itself": 1, "bond_lengths_ang": {"Ta": "2.78 to 3.37", "species C": [2.27, 2.27]}, "height_over_the_clean_face's_outermost_heavy_atom_ang": 0.0, "binding_energy_eV": {"r²SCAN": 22.09, "RPBE": 22.05, "PBEsol": 22.04}, "shifts": [{"from": "the substrate's own line", "eV": {"r²SCAN": 0.53, "RPBE": 0.48, "PBEsol": 0.47}, "initial-state_part_in_r²SCAN_eV": 0.55, "final-state_part_in_r²SCAN_eV": -0.02}], "in_r²SCAN": {"bader_charge_without_and_with_the_hole_e": [0.44, -0.29], "correction_for_the_hole's_images_already_included_eV": 0.0}}, {"line": "Ta 4f7/2", "atom": "Ta5", "which_is": "surface Ta bonded to H and 10 Ta, and to C of the species", "atoms_like_it_with_itself": 2, "bond_lengths_ang": {"H": [2.16], "Ta": "2.84 to 3.31", "species C": [2.21]}, "height_over_the_clean_face's_outermost_heavy_atom_ang": 0.1, "binding_energy_eV": {"r²SCAN": 22.19, "RPBE": 22.14, "PBEsol": 22.13}, "shifts": [{"from": "the substrate's own line", "eV": {"r²SCAN": 0.62, "RPBE": 0.58, "PBEsol": 0.57}, "initial-state_part_in_r²SCAN_eV": 0.69, "final-state_part_in_r²SCAN_eV": -0.07}], "in_r²SCAN": {"bader_charge_without_and_with_the_hole_e": [0.45, -0.26], "correction_for_the_hole's_images_already_included_eV": 0.0}}], "agreement_of_the_functionals": {"shifts_whose_sign_they_agree_on": 5, "shifts_whose_sign_they_disagree_on": 0, "their_mean_span": "0.09 eV, or 10% of the shifts' mean size"}, "clean_face's_top_atoms'_binding_energies_in_r²SCAN_eV": ["Ta bonded to 10 Ta, 0.0 Å deep: 21.91", "Ta bonded to 14 Ta, 2.2 Å deep: 21.58"], "structure": {"about": "In Å, with z along the outward normal. The atoms with lines are numbered, and the rest of the species and the slab's nearest atoms follow.", "cell_ang": [[11.41, 0.0, 0.0], [-3.803, 10.757, 0.0], [0.0, 0.0, 20.0]], "atoms": ["C1 0.00 0.00 0.00", "Ta2 -0.48 -1.89 -1.34", "Ta3 -3.29 6.13 -1.51", "Ta4 1.47 0.86 -1.50", "Ta5 -1.50 0.79 -1.41", "C 1.15 -0.81 0.00", "H 1.55 -1.16 0.96", "H -0.46 0.26 0.96", "H -2.97 7.68 -0.43", "H -2.03 -1.05 -0.43", "Ta 2.40 -1.96 -1.41", "Ta -2.38 7.49 -3.74", "Ta 2.37 2.13 -3.80", "Ta -2.44 3.47 -1.49", "Ta -4.30 4.80 -3.76", "Ta 0.45 -0.58 -3.71", "Ta 0.41 3.48 -1.50", "Ta 4.30 0.73 -1.50", "Ta -2.40 -0.56 -3.74", "Ta -0.49 2.12 -3.73", "Ta -0.40 6.08 -1.50", "Ta -1.43 -3.24 -3.72", "Ta -4.40 0.83 -1.50", "Ta -6.18 6.17 -1.51", "Ta -3.39 -1.87 -1.51", "Ta 3.28 3.42 -1.53", "Ta -1.44 4.80 -3.74", "Ta 3.31 -0.57 -3.73", "Ta -3.35 2.12 -3.73", "Ta -5.27 3.51 -1.51"]}, "run_times": ["the ground state of a slab in VASP, in PBEsol and then RPBE and then r²SCAN (70 atoms): 1,603 s on 16 vCPUs (Intel Xeon).", "a core hole of a slab in VASP, in PBEsol and then RPBE and then r²SCAN, 5 runs (70 atoms): 1,700 to 3,636 s each on 16 vCPUs (AMD EPYC, Intel Xeon)."]}